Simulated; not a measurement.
{"formula": "Cs3Rb(TeO3)2", "space_group": "P-3m1", "property": "effective masses", "method": {"name": "r²SCAN+rVV10 without spin–orbit coupling or phonons, as the bare bands' conductivity masses, averaged over each edge's carriers at 300 K", "program": "The DFT code and BoltzTraP2 26.3.1", "known_error": "We have no test on bands as narrow as its holes', whose masses depend strongly on the functional, and whose real carriers often hop as small polarons, while in our tests the electrons' masses of 12 semiconductors were 8% off HSE06's."}, "notes": ["A carrier's mass is the harmonic mean over directions.", "The distance to the next band is the least at one k-point, among the states within 0.1 eV of the edge.", "The remaining notes are on the crystal's structure and ground state.", "The gap in r²SCAN+rVV10 is typically 20 to 30% too narrow, by our tests."], "values": {"electron_mass_mₑ": 1.5, "electron_masses_by_direction_mₑ": {"in the ab plane": 1.1, "along c": 5.0}, "electron_density_of_states_mass_mₑ": 2.5, "effective_density_of_conduction_states_at_300_K_per_cm3": 9.8e+19, "conduction_bottom_at": "K", "distance_to_the_next_conduction_band_eV": 0.69, "hole_mass_mₑ": 4.6, "hole_masses_by_direction_mₑ": {"in the ab plane": 12, "along c": 2.1}, "hole_density_of_states_mass_mₑ": 9.9, "effective_density_of_valence_states_at_300_K_per_cm3": 7.8e+20, "valence_top_at": "L", "distance_to_the_next_valence_band_eV": 0.0}, "structure": {"cell": {"a": 6.611, "c": 7.858}, "sites": [["Cs", "1a", 0, 0, 0], ["Cs", "2d", "1/3", "2/3", 0.3598], ["Rb", "1b", 0, 0, 0.5], ["Te", "2d", "1/3", "2/3", 0.8308], ["O", "6i", 0.1892, 0.8108, 0.7227]], "relaxed_in": "r²SCAN+rVV10", "starting_structure": "a calculated one from the Alexandria database"}, "ground_state": {"method": "r²SCAN+rVV10", "program": "dft", "energy_above_hull_meV_per_atom": 0, "magnetic_order": "none"}, "run_times": {"this_property": ["r²SCAN+rVV10 single point with band energies (12 atoms, 36 k-points, bands at 31 k-points): 15 s on 4 vCPUs (Intel Xeon).", "r²SCAN+rVV10 single point with band energies, 4 runs (12 atoms, 36 k-points): from 14 s to 22 s (both of those: bands at 320 k-points) on 16 vCPUs, summing to 74 s.", "BoltzTraP2, band interpolation and Boltzmann transport (12 atoms, 8 bands, 408 irreducible k-points): 10 s on 4 vCPUs (AMD EPYC).", "Together these used 21 vCPU-minutes."]}}